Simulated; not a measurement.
{"formula": "MgScRhO4", "space_group": "Imma", "property": "electric field gradients and quadrupole couplings", "method": {"name": "r²SCAN", "program": "dft", "known_error": "In our tests on 74 crystals, 83 quadrupole couplings of various elements lay typically 10% from the measured ones, and within 25% four times in five, though small ones can be far off."}, "notes": ["The gradients are for atoms at rest. Vzz is the tensor's principal value of largest size. A coupling is the size of eQVzz/h, for the isotope's tabulated quadrupole moment Q (Stone, IAEA, INDC(NDS)-0833, 2021). A site's number counts its element's sites in the structure's order.", "The remaining notes are on the crystal's structure and ground state.", "In our tests on compounds of Rh, Ir, Pd, Pt or Au with oxygen or a halogen, the gap in r²SCAN was typically 30 to 50% narrower than HSE06's, which may itself be too wide."], "caution": "Some of these results are doubtful; see the notes after them.", "values": {"sites": {"Mg": {"Vzz_1e21_V_per_m2": 1.04, "asymmetry": 0.98, "isotope": "25Mg", "quadrupole_coupling_size_MHz": 5.0, "highest_NQR_line_MHz": 1.33}, "Sc": {"Vzz_1e21_V_per_m2": -1.65, "asymmetry": 0.99, "isotope": "45Sc", "quadrupole_coupling_size_MHz": 8.8, "highest_NQR_line_MHz": 1.69}, "Rh": {"Vzz_1e21_V_per_m2": -2.64, "asymmetry": 0.12}, "O1": {"Vzz_1e21_V_per_m2": 8.11, "asymmetry": 0.19, "isotope": "17O", "quadrupole_coupling_size_MHz": 5.02, "highest_NQR_line_MHz": 1.5}, "O2": {"Vzz_1e21_V_per_m2": -8.7, "asymmetry": 0.28, "isotope": "17O", "quadrupole_coupling_size_MHz": 5.39, "highest_NQR_line_MHz": 1.59}}}, "structure": {"cell": {"a": 6.171, "b": 6.168, "c": 8.376}, "sites": [["Mg", "4e", 0, 0.25, 0.6334], ["Sc", "4c", 0.25, 0.25, 0.25], ["Rh", "4a", 0, 0, 0], ["O", "8h", 0, 0.0215, 0.2471], ["O", "8i", 0.2249, 0.25, 0.9969]], "relaxed_in": "r²SCAN", "starting_structure": "a calculated one from the Alexandria database"}, "ground_state": {"method": "r²SCAN", "program": "dft", "energy_above_hull_meV_per_atom": 9, "magnetic_order": "none"}, "notes_on_the_results": {"notes": ["Where the asymmetry is near 1, Vzz's sign and axis say little."]}, "run_times": {"this_property": ["r²SCAN single point with electric field gradients (14 atoms, 6×6×6 k-mesh): 10 s on 4 vCPUs (AMD EPYC)."]}}